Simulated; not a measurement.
{"formula": "Sc8Co2Ru", "space_group": "C2/m", "property": "orbital make-up of the electronic states", "method": {"name": "r²SCAN, with Löwdin's projections of the states", "program": "our DFT code", "known_error": "In our tests on 61 crystals, our DFT code and VASP agreed within 0.05 eV on a centre and 1 point on a share nine times in ten, but another choice of orbitals often changes a share by 10 to 60% of itself, and typically moves a centre by 0.1 eV, or by 0.3 for an early metal's d and 0.7 for a metal's p."}, "notes": ["Our DFT code projects the states on free atoms' orbitals, made orthogonal by Löwdin's method, and our own script averages over energy, so counts and shares are approximate.", "A shell's centre is the mean energy of the middle 80% of its filled states, over all its element's atoms, and its marks are the means around their 10% and 90% points. Its count includes its share of the bonds, so a formally empty shell has one too.", "Energies are from the Fermi level, and states are counted down to −12 eV, or −17 for Sc 3d. A shell may have gaps between its marks, so its centre is a mean and needn't be a level. Weight in a distant band can pull a mark far out, and the centre too.", "Densities of states are of both spins, and are converged to about 5%, except beside narrow peaks and in dips. Those at the Fermi level are averaged over about 0.1 eV, so beside a steep edge they take in its tail.", "The rest of the states lies in shells that aren't named, such as most elements' outer s, or in no orbital, as between the atoms. Most metals' empty p shells aren't projected on, so their neighbours' counts and shares take in part of that weight.", "The d shell of Sc is wide enough to take in part of the neighbours' states, so its weight in the filled states and at the Fermi level can be too high.", "The remaining notes are on the crystal's structure and ground state.", "r²SCAN puts the magnetic metals Cr, Fe and Co too low in energy beside many of their compounds, so one that has been made can seem unstable, most of all where that element is among its competing phases."], "caution": "The crystal's structure or ground state is in some doubt; see the notes after the results.", "structure": {"cell": {"a": 7.767, "b": 11.375, "c": 5.225, "beta": 107.35}, "sites": [["Sc", "4g", 0, 0.2198, 0], ["Sc", "4i", 0.3613, 0, 0.1878], ["Sc", "8j", 0.1975, 0.1305, 0.5944], ["Co", "4h", 0, 0.3137, 0.5], ["Ru", "2a", 0, 0, 0]], "relaxed_in": "r²SCAN", "starting_structure": "a calculated one from the Alexandria database"}, "values": {"filled_shells": {"Sc 3d": {"electrons_per_atom": 1.9, "centre_eV": -1.61, "lower_mark_eV": -2.8, "upper_mark_eV": -0.3}, "Co 3d": {"electrons_per_atom": 8.0, "centre_eV": -1.89, "lower_mark_eV": -2.5, "upper_mark_eV": -1.2}, "Ru 4d": {"electrons_per_atom": 7.6, "centre_eV": -2.13, "lower_mark_eV": -2.8, "upper_mark_eV": -1.2}}, "states_at_the_fermi_level_per_eV_per_atom": 0.88, "mean_states_per_eV_per_atom_in_ranges_from_the_fermi_level": {"−1.5 to 0 eV": 0.8, "−0.3 to 0 eV": 0.76, "0 to 0.3 eV": 0.94, "0 to 1.5 eV": 1.34}, "shares_at_the_fermi_level_percent": {"Sc 3d": 69, "Co 3d": 10, "Ru 4d": 2, "the rest": 19}, "states_at_the_fermi_level_per_eV_per_atom_of_its_element": {"Sc 3d": 0.83, "Co 3d": 0.5, "Ru 4d": 0.17}}, "ground_state": {"method": "r²SCAN", "program": "our DFT code", "energy_above_hull_meV_per_atom": 116, "magnetic_order": "antiferromagnetic", "kind_of_order_is_decided_in_this_method": false}, "notes_on_the_results": {"notes": ["Within 1.5 eV of the Fermi level the density of states, per eV and atom and averaged over about 0.1 eV, is highest (1.85) at +0.85 eV. Within 1.5 eV of the Fermi level it is lowest (0.54) at −0.55 eV.", "The remaining notes are on the crystal's structure and ground state.", "Another structure of this formula, one from Alexandria in space group C2/m too but with its atoms arranged differently, lies 77 meV per atom below the crystal.", "The magnetic order is undecided, since the lowest states are too close to rank with confidence. DFT often gives a metal weak moments that the real one lacks, so this one's may not be real."]}, "run_times": {"this_property": ["Our DFT code, r²SCAN single point with density of states, 2 runs (11 atoms, 252 k-points, 1,573-point k-mesh for the density of states, spin-polarised): 6.4 to 6.6 min each on 16 vCPUs (Intel Xeon)."]}}